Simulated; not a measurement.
{"formula": "ScRhGa2", "space_group": "Cmcm", "property": "plasma frequency and Fermi velocity", "method": {"name": "r²SCAN", "program": "The DFT code and BoltzTraP2 26.3.1", "known_error": "In our tests on 28 metals, its plasma frequencies missed the measured ones by 13% in the median and were mostly too high, most of all in the magnets Fe and FeSn, at 1.7 and 2.6 times the measured."}, "notes": ["BoltzTraP2 interpolated the bands from 1180 irreducible k-points. The sums over the Fermi surface are at 300 K, without spin–orbit coupling. The plasma frequency is Drude's, unscreened. All electrons are taken to have one mean free path λ, which isn't calculated. Correlations that make electrons heavier are left out."], "structure": {"cell": {"a": 4.209, "b": 9.634, "c": 6.514}, "sites": [["Sc", "4c", 0, 0.0809, 0.25], ["Rh", "4c", 0, 0.7978, 0.25], ["Ga", "8f", 0, 0.3676, 0.0511]], "relaxed_in": "r²SCAN", "starting_structure": "a calculated one from the Open Quantum Materials Database"}, "values": {"plasma_frequency_eV": 4.88, "rms_fermi_velocity_1e5_m_per_s": 5.17, "resistivity_times_mean_free_path_1e-16_ohm_m2": 11.3, "lowest_plasma_frequency_eV": 4.53, "highest_plasma_frequency_eV": 5.4, "resistivity_times_mean_free_path_along_best_axis_1e-16_ohm_m2": 9.41, "resistivity_times_mean_free_path_along_worst_axis_1e-16_ohm_m2": 13.2}, "ground_state": {"method": "r²SCAN", "program": "dft", "energy_above_hull_meV_per_atom": 24, "magnetic_order": "none"}, "notes_on_the_results": {"notes": ["The plasma frequency is 5.40 eV along a, 4.66 along b and 4.53 along c, with a root mean square of 4.88. On their own k-mesh, these sums have 0.56 states per eV and atom at the Fermi level.", "The resistivity times λ is 9.41 × 10⁻¹⁶ Ω m² along a, 11.9 along b and 13.2 along c, with a harmonic mean of 11.3.", "The remaining notes are on the crystal's structure and ground state.", "The crystal's relaxation began in space group P2_1/m with 8 atoms in the primitive cell, and ended within 0.03 Å of the higher symmetry of space group Cmcm."]}, "run_times": {"this_property": ["r²SCAN single point with band energies, 5 runs (8 atoms, 360 k-points): from 8 s (bands at 165 k-points) to 24 s (bands at 1,180 k-points) on 16 vCPUs (AMD EPYC), summing to 72 s.", "BoltzTraP2, band interpolation and Boltzmann transport, 3 runs (8 atoms, 6 bands): from 6 s (165 irreducible k-points) to 9 s (1,180 irreducible k-points) on 4 vCPUs (Intel Xeon), summing to 24 s.", "Together these used 21 vCPU-minutes."]}}